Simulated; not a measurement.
{"formula": "C21H21OP", "space_group": "R3", "property": "electric field gradients and quadrupole couplings", "method": {"name": "r²SCAN+rVV10", "program": "dft", "known_error": "In our tests on 74 crystals, 83 quadrupole couplings of various elements lay typically 10% from the measured ones, and within 25% four times in five, though small ones can be far off."}, "notes": ["The gradients are for atoms at rest. Vzz is the tensor's principal value of largest size. A coupling is the size of eQVzz/h, for the isotope's tabulated quadrupole moment Q (Stone, IAEA, INDC(NDS)-0833, 2021). A site's number counts its element's sites in the structure's order.", "Our tests had no ²H. Where water or a CH₃, NH₃ or NH₄ group turns, a measured coupling is an average, and can be far smaller.", "The remaining notes are on the crystal's structure and ground state.", "In a crystal of molecules, the gap in r²SCAN+rVV10 was typically 35 to 45% narrower than by G₀W₀ in our tests."], "values": {"sites": {"C1": {"Vzz_1e21_V_per_m2": 3.04, "asymmetry": 0.12}, "C2": {"Vzz_1e21_V_per_m2": 3.04, "asymmetry": 0.09}, "C3": {"Vzz_1e21_V_per_m2": 2.69, "asymmetry": 0.59}, "C4": {"Vzz_1e21_V_per_m2": 2.84, "asymmetry": 0.11}, "C5": {"Vzz_1e21_V_per_m2": 2.73, "asymmetry": 0.19}, "C6": {"Vzz_1e21_V_per_m2": -0.56, "asymmetry": 0.61}, "C7": {"Vzz_1e21_V_per_m2": 2.77, "asymmetry": 0.19}, "H1": {"Vzz_1e21_V_per_m2": 2.86, "asymmetry": 0.07, "isotope": "2H", "quadrupole_coupling_size_MHz": 0.198, "highest_NQR_line_MHz": 0.152}, "H2": {"Vzz_1e21_V_per_m2": 2.87, "asymmetry": 0.07, "isotope": "2H", "quadrupole_coupling_size_MHz": 0.198, "highest_NQR_line_MHz": 0.152}, "H3": {"Vzz_1e21_V_per_m2": 2.84, "asymmetry": 0.05, "isotope": "2H", "quadrupole_coupling_size_MHz": 0.196, "highest_NQR_line_MHz": 0.15}, "H4": {"Vzz_1e21_V_per_m2": 2.62, "asymmetry": 0.04, "isotope": "2H", "quadrupole_coupling_size_MHz": 0.181, "highest_NQR_line_MHz": 0.138}, "H5": {"Vzz_1e21_V_per_m2": 2.89, "asymmetry": 0.06, "isotope": "2H", "quadrupole_coupling_size_MHz": 0.199, "highest_NQR_line_MHz": 0.152}, "H6": {"Vzz_1e21_V_per_m2": 2.75, "asymmetry": 0.02, "isotope": "2H", "quadrupole_coupling_size_MHz": 0.19, "highest_NQR_line_MHz": 0.143}, "H7": {"Vzz_1e21_V_per_m2": 2.9, "asymmetry": 0.06, "isotope": "2H", "quadrupole_coupling_size_MHz": 0.201, "highest_NQR_line_MHz": 0.153}, "P": {"Vzz_1e21_V_per_m2": -1.44, "asymmetry": 0.0}, "O": {"Vzz_1e21_V_per_m2": 8.05, "asymmetry": 0.0, "Vzz_axis": "along c (towards a neighbouring P)", "isotope": "17O", "quadrupole_coupling_size_MHz": 4.98, "highest_NQR_line_MHz": 1.49}}}, "structure": {"cell": {"a": 16.261, "c": 5.424}, "sites": [["C", "9b", 0.0026, 0.483, 0], ["C", "9b", 0.0123, 0.5585, 0.6112], ["C", "9b", 0.0628, 0.1897, 0.0822], ["C", "9b", 0.0695, 0.2404, 0.296], ["C", "9b", 0.0963, 0.8649, 0.9068], ["C", "9b", 0.11, 0.0187, 0.0402], ["C", "9b", 0.1516, 0.7807, 0.1589], ["H", "9b", 0.0134, 0.2095, 0.4324], ["H", "9b", 0.064, 0.8711, 0.7381], ["H", "9b", 0.0833, 0.7313, 0.8069], ["H", "9b", 0.104, 0.0293, 0.843], ["H", "9b", 0.1504, 0.3694, 0.4994], ["H", "9b", 0.1669, 0.0846, 0.1185], ["H", "9b", 0.1618, 0.7203, 0.1872], ["P", "3a", 0, 0, 0.1806], ["O", "3a", 0, 0, 0.4563]], "relaxed_in": "r²SCAN+rVV10", "starting_structure": "a measured one from the Crystallography Open Database"}, "ground_state": {"method": "r²SCAN+rVV10", "program": "dft", "energy_above_hull_meV_per_atom": 124, "magnetic_order": "none"}, "notes_on_the_results": {"notes": ["By Löwdin's projections, O's p orbital along the axis of Vzz holds 1.56 electrons, and the two across it 1.77 each on average. These counts move charge from anions to cations, so they compare only between sites with like neighbours, and to about 0.03 electron. In our tests such counts followed large changes of a gradient, but not always those of about 10%.", "The remaining notes are on the crystal's structure and ground state.", "Its volume ends 6% smaller than in the measured structure from which it began. The calculation leaves out thermal and zero-point expansion."]}, "run_times": {"this_property": ["r²SCAN+rVV10 single point with electric field gradients (44 atoms, 112 k-points): 10 s on 16 vCPUs (AMD EPYC).", "r²SCAN+rVV10 single point (44 atoms, 112 k-points): 20 s on 16 vCPUs (AMD EPYC).", "Together these used 8.0 vCPU-minutes."]}}